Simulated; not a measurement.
{"formula": "NiCu2", "space_group": "Cm", "property": "magnetic ground state among collinear orders", "method": {"name": "r²SCAN", "program": "dft", "known_error": "On metals of V to Ni other than oxides and halides in our tests, it told rightly whether a magnet has a net moment or is an antiferromagnet in 82 of 96, made strong magnets' net moments 14% too large on average, and gave moments to 13 of 22 that have no magnetic order. Its competing phases and elements may have used any of our builds. Put on one zero, their energies agreed within 0.13 meV per atom in nine of ten, but about one magnetic run in fifty ended in another state."}, "notes": ["The moments are spins alone, and a site's is that within a sphere whose radius is about 0.4 of its atom's shortest bond.", "A label such as Ni1 counts that element's sites, in the structure's order.", "Moments that are too large can reverse the polarisation's sign, as they do in iron.", "In our tests r²SCAN made most magnetic metals' net moments too large, a few by over half. A weak moment can be several times too large, and even a large one may not be real."], "caution": "Some of these results are doubtful; see the notes after them.", "values": {"magnetic_order": "ferromagnetic", "kind_of_order_is_decided_in_this_method": false, "net_moment_μB_per_formula_unit": 0.21, "magnetisation_T": 0.072, "site_moments_μB": {"Ni1": 0.24, "Ni2": 0.24}, "spin_polarisation_at_fermi_level_percent": -21, "list_of_orders": [{"order": "spins opposed in all of the Ni1–Ni2 pairs at 4.12 Å", "energy_meV_per_magnetic_atom": -0.6}, {"order": "parallel spins", "energy_meV_per_magnetic_atom": 0}, {"order": "no moments", "energy_meV_per_magnetic_atom": 0.1}]}, "structure": {"cell": {"a": 9.303, "b": 2.489, "c": 5.963, "beta": 106.02}, "sites": [["Ni", "2a", 0, 0, 0], ["Ni", "2a", 0.3386, 0, 0.6753], ["Cu", "2a", 0.0584, 0, 0.6164], ["Cu", "2a", 0.3925, 0, 0.2818], ["Cu", "2a", 0.6697, 0, 0.3375], ["Cu", "2a", 0.7239, 0, 0.9476]], "relaxed_in": "r²SCAN", "starting_structure": "a calculated one from the Alexandria database"}, "ground_state": {"method": "r²SCAN", "program": "dft", "energy_above_hull_meV_per_atom": 42}, "notes_on_the_results": {"notes": ["By their coarse meshes of k-points, the list's energies can be several meV off.", "The polarisation is averaged over about 0.1 eV, and is negative since it favours the minority spin.", "Another structure of this formula, one from Alexandria in space group P-3m1, lies 21 meV per atom below the crystal.", "The magnetic order is undecided, since the lowest states are too close to rank with confidence. The values are for one of them. DFT often gives a metal weak moments that the real one lacks, so this one's may not be real.", "No state is clearly lower than this one, of those found from 14 collinear starts. The list's distances and energies, per Ni, are from rougher runs with fewer k-points, on the structure relaxed from parallel spins. With the two compared states relaxed and with the full k-points, the best other state lies 0.2 meV per Ni lower. That is so slight that parallel spins are shown by convention."]}}